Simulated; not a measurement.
{"formula": "BaInNpO6", "space_group": "P-31c", "property": "Mössbauer parameters", "of": {"nucleus": "237Np"}, "method": {"name": "r²SCAN", "program": "dft", "known_error": "In our tests its isomer shifts missed 6 measured ones by 6 mm/s on average, of a range of 92."}, "notes": ["The parameters are for atoms at rest. They are calculated with harder PAW data than usual. Velocities are for the γ ray of 59.54 keV. The coupling is eQVzz, for the ground level's tabulated quadrupole moment Q of +3886 mb (Stone, IAEA, INDC(NDS)-0833, 2021).", "The isomer shift is against NpAl₂, from the density at the nucleus by a straight line that is fitted to the measured shifts of 6 sites. So few sites, of which only one is in a metal, make the known error itself unsure. The one of Np(VI) was missed by 16 mm/s when it was left out of the fit. We haven't compared this nucleus's calculated couplings with measured ones.", "Spin–orbit coupling is left out, which can move the gradients at and beside In and Np. In our tests it moved some heavy elements' by next to nothing, and Bi's in Bi₂Se₃ by over half.", "The remaining notes are on the crystal's structure and ground state.", "Where empty 5f levels set the gap, that in r²SCAN can be far narrower than a hybrid functional's, and we haven't tested it against measurement.", "With spin–orbit coupling a gap in r²SCAN is usually too narrow, so it needn't be nearer the real one than the gap without."], "structure": {"cell": {"a": 5.592, "c": 11.406}, "sites": [["Ba", "2b", 0, 0, 0], ["In", "2c", "1/3", "2/3", 0.25], ["Np", "2d", "2/3", "1/3", 0.25], ["O", "12i", 0.0204, 0.3845, 0.6501]], "relaxed_in": "r²SCAN", "starting_structure": "a calculated one from the Alexandria database"}, "values": {"sites": {"Np": {"isomer_shift_mm_per_s": -81, "quadrupole_coupling_mm_per_s": 4.25, "Vzz_1e21_V_per_m2": 2.17, "asymmetry": 0, "Vzz_axis": "along c"}}}, "ground_state": {"method": "r²SCAN", "program": "dft", "energy_above_hull_meV_per_atom": 156, "magnetic_order": "none"}, "run_times": {"this_property": ["r²SCAN single point with electric field gradients (18 atoms, 150 k-points, 800 eV cutoff): 98 s on 4 vCPUs (Intel Xeon)."]}}